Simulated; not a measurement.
{"formula": "Mg2CuAu4", "space_group": "I4/mmm", "property": "Mössbauer parameters", "of": {"nucleus": "197Au"}, "method": {"name": "r²SCAN", "program": "dft", "known_error": "Those of linear gold(I) were 11 to 38% too small, and those of square-planar gold(III) up to 1.9 mm/s off, most of all where the measured one is near zero."}, "notes": ["Spin–orbit coupling is left out, which can move the gradients at and beside Au. In our tests it moved some heavy elements' by next to nothing, and Bi's in Bi₂Se₃ by over half.", "The line was fitted to shifts from −1.47 to +2.45 mm/s, so one outside that range may be further off."], "values": {"sites": {"Au": {"isomer_shift_mm_per_s": null, "quadrupole_splitting_mm_per_s": 2.61, "Vzz_1e21_V_per_m2": 23.5, "asymmetry": 0.55, "Vzz_axis": "at 51° to its shortest bond (to Mg)"}}}, "structure": {"cell": {"a": 5.674, "c": 7.69}, "sites": [["Mg", "4c", 0, 0.5, 0], ["Cu", "2a", 0, 0, 0], ["Au", "8f", 0.25, 0.25, 0.25]], "relaxed_in": "r²SCAN", "starting_structure": "a calculated one from the Alexandria database"}, "ground_state": {"method": "r²SCAN", "program": "dft", "energy_above_hull_meV_per_atom": 67, "magnetic_order": "none"}, "notes_on_the_results": {"notes": ["The parameters are for atoms at rest. Velocities are for the γ ray of 77.3 keV. The splitting has the sign of eQVzz, for the ground level's tabulated quadrupole moment Q of +547 mb (Stone, IAEA, INDC(NDS)-0833, 2021).", "At Au the isomer shift comes out as +3.04 mm/s.", "By Löwdin's projections in the DFT code, Au's d orbitals hold 9.79 electrons, and dxy + dx²−y² − (dxz + dyz)/2 − dz² is −0.04, with z along the axis of Vzz. These counts move charge from anions to cations, so they compare only between sites with like neighbours, and to about 0.03 electron. A positive imbalance makes Vzz more positive, but uneven p orbitals, which aren't counted, often outweigh it.", "The isomer shift is against a source in Pt, from the density at the nucleus by a straight line that is fitted to the measured shifts of 12 sites. It misses those by nearly a fifth of their range, so the shift isn't given as a value."]}, "run_times": {"this_property": ["r²SCAN single point with electric field gradients (7 atoms, 15×15×15 k-mesh): 38 s on 4 vCPUs (Intel Xeon).", "r²SCAN single point with electric field gradients on a coarser k-mesh as a check (7 atoms, 1,536 k-points): 66 s on 4 vCPUs (Intel Xeon).", "r²SCAN single point (7 atoms, 9×9×9 k-mesh): 16 s on 4 vCPUs (AMD EPYC).", "Together these used 8.0 vCPU-minutes."]}}